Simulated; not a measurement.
{"formula": "Pr9Ga4", "space_group": "I4/m", "property": "orbital make-up of the electronic states", "method": {"name": "r²SCAN, with Löwdin's projections of the states", "program": "our DFT code", "known_error": "In our tests on 61 crystals, our DFT code and VASP agreed within 0.05 eV on a centre and 1 point on a share nine times in ten, but another choice of orbitals often changes a share by 10 to 60% of itself, and typically moves a centre by 0.1 eV, or by 0.3 for an early metal's d and 0.7 for a metal's p."}, "notes": ["Our DFT code projects the states on free atoms' orbitals, made orthogonal by Löwdin's method, and our own script averages over energy, so counts and shares are approximate.", "A shell's centre is the mean energy of the middle 80% of its filled states, over all its element's atoms, and its marks are the means around their 10% and 90% points. Its count includes its share of the bonds, so a formally empty shell has one too.", "Energies are from the Fermi level, and states are counted down to −17 eV. A shell may have gaps between its marks, so its centre is a mean and needn't be a level. Weight in a distant band can pull a mark far out, and the centre too.", "Densities of states are of both spins, and are converged to about 5%, except beside narrow peaks and in dips. Those at the Fermi level are averaged over about 0.1 eV, so beside a steep edge they take in its tail.", "The rest of the states lies in shells that aren't named, such as most elements' outer s, or in no orbital, as between the atoms. Most metals' empty p shells aren't projected on, so their neighbours' counts and shares take in part of that weight.", "The d shell of Pr is wide enough to take in part of the neighbours' states, so its weight in the filled states and at the Fermi level can be too high.", "The remaining notes are on the crystal's structure and ground state.", "Pr is calculated as trivalent, with its 4f electrons held in the core, so their moment and levels are left out. Its PAW file is pslibrary's, regenerated with an added f projector that was set by agreement with VASP."], "values": {"filled_shells": {"Pr 5d": {"electrons_per_atom": 2.2, "centre_eV": -1.29, "lower_mark_eV": -4.0, "upper_mark_eV": -0.2}, "Ga 4s": {"electrons_per_atom": 1.2, "centre_eV": -6.0, "lower_mark_eV": -6.4, "upper_mark_eV": -5.0}, "Ga 4p": {"electrons_per_atom": 2.2, "centre_eV": -1.51, "lower_mark_eV": -2.5, "upper_mark_eV": -0.5}}, "states_at_the_fermi_level_per_eV_per_atom": 0.81, "mean_states_per_eV_per_atom_in_ranges_from_the_fermi_level": {"−1.5 to 0 eV": 0.95, "−0.3 to 0 eV": 0.86, "0 to 0.3 eV": 0.82, "0 to 1.5 eV": 1.06}, "shares_at_the_fermi_level_percent": {"Pr 5d": 79, "Ga 4p": 11, "Ga 4s": 1, "the rest": 9}, "states_at_the_fermi_level_per_eV_per_atom_of_its_element": {"Pr 5d": 0.92, "Ga 4s": 0.022, "Ga 4p": 0.3}}, "structure": {"cell": {"a": 12.21, "c": 5.225}, "sites": [["Pr", "2a", 0, 0, 0], ["Pr", "8h", 0.0928, 0.3698, 0], ["Pr", "8h", 0.3149, 0.6141, 0], ["Ga", "8h", 0.1137, 0.7695, 0]], "relaxed_in": "r²SCAN", "starting_structure": "a calculated one from the Materials Project"}, "ground_state": {"method": "r²SCAN", "program": "our DFT code", "energy_above_hull_meV_per_atom": 4, "magnetic_order_without_4f_moments": "none"}, "notes_on_the_results": {"notes": ["Within 1.5 eV of the Fermi level the density of states, per eV and atom and averaged over about 0.1 eV, is highest (1.39) at −1.05 eV. It stays above half of that from −1.93 to −0.58 eV, which reaches beyond those 1.5 eV. Within 1.5 eV of the Fermi level it is lowest (0.66) at −0.55 eV."]}, "run_times": {"this_property": ["Our DFT code, r²SCAN single point with density of states (13 atoms, 8×8×8 k-mesh, 14×14×14 k-mesh for the density of states): 2.1 min on 16 vCPUs (AMD EPYC)."]}}